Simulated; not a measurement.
{"series": "Responses to fields and strains: GaN with 4 Zn on cation sites and 4 X on cation sites, in a cell of 48 formula units, as a film at +2% strain", "what_changes": "the element X", "about": "These values are gathered from the members' own records, and the series may have further members that aren't given here. A pair of members is compared in the methods that have both. The methods disagree on it if two put it in opposite orders, each by more than any stated margin, and it's otherwise too close to tell if one is within that margin. Signs are counted likewise. A percentage is null where the mean size is within the margin. Agreement between methods doesn't show that they're right.", "quantities": [{"quantity": "the wurtzite phase's static permittivity along c", "methods_and_checks": ["DFT, for one domain at 0 K, from structures that the learned potential PET-MAD proposed. Each functional has its own relaxations. Against measurements, the static permittivity of stress-free cells in r²SCAN+rVV10 had errors of +0 to +1% (2 values) in GaN."], "members": [{"member": "Ti", "r²SCAN+rVV10": 12.8, "r²SCAN": 12.87, "PBEsol": 13.73, "LDA": 13.22}, {"member": "Zr", "r²SCAN+rVV10": 13.71, "r²SCAN": 13.85, "PBEsol": 14.77, "LDA": 14.17}, {"member": "Hf", "r²SCAN+rVV10": 13.32, "r²SCAN": 13.45, "PBEsol": 14.31, "LDA": 13.7}, {"member": "Si", "r²SCAN+rVV10": 11.13, "r²SCAN": 11.21, "PBEsol": 11.88, "LDA": 11.37}], "agreement": {"margin": 0.05, "all methods": {"on_each_member's_sign": {"agree": 4, "disagree": 0}, "on_each_pair's_order": {"agree": 6, "disagree": 0}}, "r²SCAN against r²SCAN+rVV10": {"on_each_member's_sign": {"agree": 4, "disagree": 0}, "on_each_pair's_order": {"agree": 6, "disagree": 0}, "mean_difference": 0.105, "mean_absolute_difference_as_percent_of_the_mean_size": 0.8, "mean_absolute_difference_in_changes_between_members_as_percent_of_their_mean_size": 3.1}, "PBEsol against r²SCAN+rVV10": {"on_each_member's_sign": {"agree": 4, "disagree": 0}, "on_each_pair's_order": {"agree": 6, "disagree": 0}, "mean_difference": 0.932, "mean_absolute_difference_as_percent_of_the_mean_size": 7.3, "mean_absolute_difference_in_changes_between_members_as_percent_of_their_mean_size": 12.0}, "LDA against r²SCAN+rVV10": {"on_each_member's_sign": {"agree": 4, "disagree": 0}, "on_each_pair's_order": {"agree": 6, "disagree": 0}, "mean_difference": 0.375, "mean_absolute_difference_as_percent_of_the_mean_size": 2.9, "mean_absolute_difference_in_changes_between_members_as_percent_of_their_mean_size": 8.5}}}, {"quantity": "the wurtzite phase's e33, in C/m²", "methods_and_checks": ["DFT, for one domain at 0 K, from structures that the learned potential PET-MAD proposed. Each functional has its own relaxations. This quantity wasn't checked against measurements in GaN."], "members": [{"member": "Ti", "r²SCAN+rVV10": 1.24, "r²SCAN": 1.16, "PBEsol": 1.21, "LDA": 1.29}, {"member": "Zr", "r²SCAN+rVV10": 1.5, "r²SCAN": 1.42, "PBEsol": 1.5, "LDA": 1.57}, {"member": "Hf", "r²SCAN+rVV10": 1.52, "r²SCAN": 1.45, "PBEsol": 1.51, "LDA": 1.58}, {"member": "Si", "r²SCAN+rVV10": 1.0, "r²SCAN": 0.93, "PBEsol": 0.97, "LDA": 1.03}], "agreement": {"margin": 0.015, "all methods": {"on_each_member's_sign": {"agree": 4, "disagree": 0}, "on_each_pair's_order": {"agree": 5, "disagree": 0, "too_close_to_tell": 1}}, "r²SCAN against r²SCAN+rVV10": {"on_each_member's_sign": {"agree": 4, "disagree": 0}, "on_each_pair's_order": {"agree": 6, "disagree": 0}, "mean_difference": -0.075, "mean_absolute_difference_as_percent_of_the_mean_size": 5.7, "mean_absolute_difference_in_changes_between_members_as_percent_of_their_mean_size": 2.2}, "PBEsol against r²SCAN+rVV10": {"on_each_member's_sign": {"agree": 4, "disagree": 0}, "on_each_pair's_order": {"agree": 5, "disagree": 0, "too_close_to_tell": 1}, "mean_difference": -0.0175, "mean_absolute_difference_as_percent_of_the_mean_size": 1.3, "mean_absolute_difference_in_changes_between_members_as_percent_of_their_mean_size": 6.0}, "LDA against r²SCAN+rVV10": {"on_each_member's_sign": {"agree": 4, "disagree": 0}, "on_each_pair's_order": {"agree": 5, "disagree": 0, "too_close_to_tell": 1}, "mean_difference": 0.0525, "mean_absolute_difference_as_percent_of_the_mean_size": 4.0, "mean_absolute_difference_in_changes_between_members_as_percent_of_their_mean_size": 7.1}}}, {"quantity": "the wurtzite phase's d33 with its plane clamped, in pm/V", "methods_and_checks": ["DFT, for one domain at 0 K, from structures that the learned potential PET-MAD proposed. Each functional has its own relaxations. This quantity wasn't checked against measurements in GaN."], "members": [{"member": "Ti", "r²SCAN+rVV10": 3.95, "r²SCAN": 3.71, "PBEsol": 4.06, "LDA": 4.05}, {"member": "Zr", "r²SCAN+rVV10": 5.01, "r²SCAN": 4.8, "PBEsol": 5.32, "LDA": 5.2}, {"member": "Hf", "r²SCAN+rVV10": 5.07, "r²SCAN": 4.87, "PBEsol": 5.36, "LDA": 5.23}, {"member": "Si", "r²SCAN+rVV10": 2.81, "r²SCAN": 2.64, "PBEsol": 2.89, "LDA": 2.87}], "agreement": {"margin": 0.05, "all methods": {"on_each_member's_sign": {"agree": 4, "disagree": 0}, "on_each_pair's_order": {"agree": 5, "disagree": 0, "too_close_to_tell": 1}}, "r²SCAN against r²SCAN+rVV10": {"on_each_member's_sign": {"agree": 4, "disagree": 0}, "on_each_pair's_order": {"agree": 6, "disagree": 0}, "mean_difference": -0.205, "mean_absolute_difference_as_percent_of_the_mean_size": 4.9, "mean_absolute_difference_in_changes_between_members_as_percent_of_their_mean_size": 2.8}, "PBEsol against r²SCAN+rVV10": {"on_each_member's_sign": {"agree": 4, "disagree": 0}, "on_each_pair's_order": {"agree": 5, "disagree": 0, "too_close_to_tell": 1}, "mean_difference": 0.198, "mean_absolute_difference_as_percent_of_the_mean_size": 4.7, "mean_absolute_difference_in_changes_between_members_as_percent_of_their_mean_size": 11.1}, "LDA against r²SCAN+rVV10": {"on_each_member's_sign": {"agree": 4, "disagree": 0}, "on_each_pair's_order": {"agree": 5, "disagree": 0, "too_close_to_tell": 1}, "mean_difference": 0.128, "mean_absolute_difference_as_percent_of_the_mean_size": 3.0, "mean_absolute_difference_in_changes_between_members_as_percent_of_their_mean_size": 5.7}}}, {"quantity": "the wurtzite phase's thickness coupling kt², in %", "methods_and_checks": ["DFT, for one domain at 0 K, from structures that the learned potential PET-MAD proposed. Each functional has its own relaxations. This quantity wasn't checked against measurements in GaN."], "members": [{"member": "Ti", "r²SCAN+rVV10": 4.2, "r²SCAN": 3.6, "PBEsol": 3.9, "LDA": 4.3}, {"member": "Zr", "r²SCAN+rVV10": 5.8, "r²SCAN": 5.3, "PBEsol": 5.7, "LDA": 6.1}, {"member": "Hf", "r²SCAN+rVV10": 6.1, "r²SCAN": 5.6, "PBEsol": 6.0, "LDA": 6.4}, {"member": "Si", "r²SCAN+rVV10": 2.8, "r²SCAN": 2.4, "PBEsol": 2.6, "LDA": 2.9}], "agreement": {"margin": 0.15, "all methods": {"on_each_member's_sign": {"agree": 4, "disagree": 0}, "on_each_pair's_order": {"agree": 6, "disagree": 0}}, "r²SCAN against r²SCAN+rVV10": {"on_each_member's_sign": {"agree": 4, "disagree": 0}, "on_each_pair's_order": {"agree": 6, "disagree": 0}, "mean_difference": -0.5, "mean_absolute_difference_as_percent_of_the_mean_size": 10.6, "mean_absolute_difference_in_changes_between_members_as_percent_of_their_mean_size": 5.2}, "PBEsol against r²SCAN+rVV10": {"on_each_member's_sign": {"agree": 4, "disagree": 0}, "on_each_pair's_order": {"agree": 6, "disagree": 0}, "mean_difference": -0.175, "mean_absolute_difference_as_percent_of_the_mean_size": 3.7, "mean_absolute_difference_in_changes_between_members_as_percent_of_their_mean_size": 6.1}, "LDA against r²SCAN+rVV10": {"on_each_member's_sign": {"agree": 4, "disagree": 0}, "on_each_pair's_order": {"agree": 6, "disagree": 0}, "mean_difference": 0.2, "mean_absolute_difference_as_percent_of_the_mean_size": 4.2, "mean_absolute_difference_in_changes_between_members_as_percent_of_their_mean_size": 7.0}}}, {"quantity": "the wurtzite phase's C33, in GPa", "methods_and_checks": ["DFT, for one domain at 0 K, from structures that the learned potential PET-MAD proposed. Each functional has its own relaxations. Against measurements, the stiffness of stress-free cells in r²SCAN+rVV10 had errors of −2 to +5% (5 values) in GaN."], "members": [{"member": "Ti", "r²SCAN+rVV10": 315.0, "r²SCAN": 313.0, "PBEsol": 298.0, "LDA": 319.0}, {"member": "Zr", "r²SCAN+rVV10": 299.0, "r²SCAN": 296.0, "PBEsol": 282.0, "LDA": 302.0}, {"member": "Hf", "r²SCAN+rVV10": 299.0, "r²SCAN": 297.0, "PBEsol": 282.0, "LDA": 302.0}, {"member": "Si", "r²SCAN+rVV10": 354.0, "r²SCAN": 350.0, "PBEsol": 335.0, "LDA": 359.0}], "agreement": {"margin": 1.5, "all methods": {"on_each_member's_sign": {"agree": 4, "disagree": 0}, "on_each_pair's_order": {"agree": 5, "disagree": 0, "too_close_to_tell": 1}}, "r²SCAN against r²SCAN+rVV10": {"on_each_member's_sign": {"agree": 4, "disagree": 0}, "on_each_pair's_order": {"agree": 5, "disagree": 0, "too_close_to_tell": 1}, "mean_difference": -2.75, "mean_absolute_difference_as_percent_of_the_mean_size": 0.9, "mean_absolute_difference_in_changes_between_members_as_percent_of_their_mean_size": 3.9}, "PBEsol against r²SCAN+rVV10": {"on_each_member's_sign": {"agree": 4, "disagree": 0}, "on_each_pair's_order": {"agree": 5, "disagree": 0, "too_close_to_tell": 1}, "mean_difference": -17.5, "mean_absolute_difference_as_percent_of_the_mean_size": 5.5, "mean_absolute_difference_in_changes_between_members_as_percent_of_their_mean_size": 3.3}, "LDA against r²SCAN+rVV10": {"on_each_member's_sign": {"agree": 4, "disagree": 0}, "on_each_pair's_order": {"agree": 5, "disagree": 0, "too_close_to_tell": 1}, "mean_difference": 3.75, "mean_absolute_difference_as_percent_of_the_mean_size": 1.2, "mean_absolute_difference_in_changes_between_members_as_percent_of_their_mean_size": 3.9}}}]}